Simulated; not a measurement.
{"guest": "Zn", "face": "Ru(0001)", "about": "Zn in place of Ru, from the face inwards. That bears on whether it gathers at the face of a growing film of Ru, or is buried in it. The face was cut from the crystal with a = 2.71, c = 4.28 Å.", "method": "Plane-wave PAW DFT in VASP 6.6.1, with its usual datasets at 450 eV. rev-vdW-DF2 made the structures, from the proposals of the learned potential PET-MAD. RPBE, BEEF-vdW and r²SCAN+rVV10 are single points on those, with all lengths scaled to each one's own lattice. The face is an ideal one, in a small cell with no other defect, and energies are electronic unless they say otherwise. The slab is Ru54, 10.6 Å thick with its lowest 18 atoms held, in a cell of 0.57 nm² by 24.2 Å. Its k-mesh is 3×3 for structures and 4×4 shifted for energies, which are extrapolated from a Gaussian smearing of 0.2 eV, and have a dipole correction. The slab's runs have no spin, and each state was tested for a magnet from one start in rev-vdW-DF2. Against rev-vdW-DF2's, lengths are +0.9% in RPBE, +0.8% in BEEF-vdW, -0.3% in r²SCAN+rVV10. The guest is counted from solid Zn, and the atom that it replaces from solid Ru.", "search": "One Ru atom was replaced in each of 3 of its planes. At each site, PET-MAD relaxed 32 starts up to 1.5 Å off the site, and DFT the lowest one or two that stayed within 2.4 Å of it and left the other atoms on theirs. Any structure in which whole planes of the film had slid was set aside, even if lower, since these values are for the unfaulted film. The guest may be lower between the atoms, on top of the face, or where a neighbour has filled the site, none of which is sought here, and nor is any barrier.", "known_errors": ["Our check against measurements, mostly quoted ones, had only lone atoms in pure metals, with no halogen and only two on a lattice site. It added the interstitials' zero-point energies. For the deepest H's energy against the enthalpy of solution in the bulk, in 14 cases (H), rev-vdW-DF2 was off by a mean 0.11 eV (24% of their mean size), and by 21% in the changes between them, which met our mark. The first figure is 42% in RPBE, 52% in BEEF-vdW and 23% in r²SCAN+rVV10. For the face's state against the deepest, beside the enthalpy of segregation, in 15 cases (C, S, Si and H), rev-vdW-DF2 was off by a mean 0.29 eV (23% of their mean size), and by 56% in the changes between them, which missed our mark. The first figure is 25% in RPBE, 25% in BEEF-vdW and 30% in r²SCAN+rVV10. Those on a lattice site were off by 0.70 eV (50%) and 0.75 eV (79%), against measurements that we had marked beforehand as weak.", "In random samples, the differences between a case's states and tops moved by a mean 0.01 eV (1% of their mean size) and at most 0.10 eV, in 174 cases, with two more k-points each way in rev-vdW-DF2. Lone atoms' formation energies then moved by a mean 0.01 eV (1% of their mean size) and at most 0.14 eV, in 171 cases. The Bader charges' grid wasn't tested.", "Our DFT code, a second code with its own datasets, differed on the energies between states and tops by a mean 0.02 eV (1% of their mean size) and at most 0.14 eV, in 122 cases, and in r²SCAN+rVV10 by a mean 0.02 eV (1% of their mean size) and at most 0.15 eV, in 122 cases. It didn't repeat the formation energies.", "On lattice sites, a larger slab moved those differences in rev-vdW-DF2 by a mean 0.11 eV (13% of their mean size) and at most 0.53 eV, in 18 cases, and the formation energies by a mean 0.09 eV (5% of their mean size) and at most 0.59 eV, in 20 cases.", "Between the atoms, a larger slab moved those differences in rev-vdW-DF2 by a mean 0.08 eV (4% of their mean size) and at most 0.37 eV, in 9 cases, and the formation energies by a mean 0.05 eV (4% of their mean size) and at most 0.20 eV, in 9 cases.", "With three times the starts, on the same potential, 1 of 119 states and 1 of 15 tops were new or over 0.05 eV lower."], "sites": [{"site_under_the_outermost_atoms_Å": 0.0, "the_guest_lies": "in the site", "formation_energy_eV": {"rev-vdW-DF2": -0.84, "RPBE": -0.79, "BEEF-vdW": -0.85, "r²SCAN+rVV10": -0.88, "range": "0.09 eV, 11% of their mean size", "signs": "agree"}, "energy_over_that_at_4.2_Å_eV": {"rev-vdW-DF2": -1.32, "RPBE": -1.23, "BEEF-vdW": -1.26, "r²SCAN+rVV10": -1.29, "range": "0.09 eV, 7% of their mean size", "signs": "agree"}, "in_rev-vdW-DF2": {"move_off_the_site_Å": 0.27, "height_over_the_clean_face's_outermost_atoms_Å": 0.27, "nearest_neighbours_Å": {"Ru": [2.77, 2.77, 2.77, 2.77, 2.77, 2.77, 2.81, 2.81, 2.81]}, "bader_charge_e": 0.2, "largest_move_of_a_film_atom_Å": 0.05, "it_and_its_neighbours_Å": "Zn 0.00 0.00 0.27; Ru -1.38 2.38 0.00; Ru 2.76 0.00 0.00; Ru 1.37 -2.39 0.00; Ru -1.37 -2.39 0.00; Ru -2.76 0.00 0.00; Ru 1.38 2.38 0.00; Ru 1.34 0.77 -2.08; Ru 0.00 -1.55 -2.08; Ru -1.34 0.77 -2.08"}}, {"site_under_the_outermost_atoms_Å": 2.1, "the_guest_lies": "in the site", "formation_energy_eV": {"rev-vdW-DF2": 0.49, "RPBE": 0.45, "BEEF-vdW": 0.39, "r²SCAN+rVV10": 0.38, "range": "0.11 eV, 26% of their mean size", "signs": "agree"}, "energy_over_that_at_4.2_Å_eV": {"rev-vdW-DF2": 0.0, "RPBE": 0.01, "BEEF-vdW": -0.03, "r²SCAN+rVV10": -0.02, "range": "0.04 eV, of values near zero", "signs": "too near zero to tell"}, "in_rev-vdW-DF2": {"move_off_the_site_Å": 0.03, "height_over_the_clean_face's_outermost_atoms_Å": -2.09, "nearest_neighbours_Å": {"Ru": [2.63, 2.63, 2.63, 2.65, 2.65, 2.65, 2.74, 2.74, 2.74, 2.74, 2.74, 2.74]}, "bader_charge_e": 0.32, "largest_move_of_a_film_atom_Å": 0.03, "it_and_its_neighbours_Å": "Zn 0.00 0.00 -2.09; Ru 0.00 1.58 0.01; Ru 1.37 -0.79 0.01; Ru -1.37 -0.79 0.01; Ru -1.36 -0.79 -4.22; Ru 1.36 -0.79 -4.22; Ru 0.00 1.57 -4.22; Ru -1.37 -2.37 -2.05; Ru 1.37 -2.37 -2.05; Ru -2.74 0.00 -2.05; Ru -1.37 2.37 -2.05; Ru 2.74 0.00 -2.05; Ru 1.37 2.37 -2.05"}}, {"site_under_the_outermost_atoms_Å": 4.2, "the_guest_lies": "in the site", "formation_energy_eV": {"rev-vdW-DF2": 0.48, "RPBE": 0.44, "BEEF-vdW": 0.42, "r²SCAN+rVV10": 0.41, "range": "0.07 eV, 16% of their mean size", "signs": "agree"}, "in_rev-vdW-DF2": {"move_off_the_site_Å": 0.02, "height_over_the_clean_face's_outermost_atoms_Å": -4.21, "nearest_neighbours_Å": {"Ru": [2.67, 2.67, 2.67, 2.68, 2.69, 2.69, 2.75, 2.75, 2.75, 2.75, 2.75, 2.75]}, "bader_charge_e": 0.26, "largest_move_of_a_film_atom_Å": 0.04, "it_and_its_neighbours_Å": "Zn 0.00 0.00 -4.21; Ru -1.35 0.78 -6.38; Ru 0.00 -1.56 -6.38; Ru 1.36 0.78 -6.38; Ru 1.34 0.78 -2.02; Ru 0.00 -1.55 -2.02; Ru -1.35 0.78 -2.02; Ru 1.38 -2.37 -4.19; Ru 2.75 -0.01 -4.19; Ru 1.37 2.38 -4.19; Ru -1.37 2.38 -4.19; Ru -1.38 -2.37 -4.19; Ru -2.75 -0.01 -4.19"}}], "run_times": ["rev-vdW-DF2 single points on a crystal at several volumes in VASP, 2 runs (2 atoms): 370 to 471 s each on 16 vCPUs (AMD EPYC).", "RPBE single points on a crystal at several volumes in VASP, 2 runs (2 atoms): 45 to 47 s each on 16 vCPUs (AMD EPYC).", "BEEF-vdW single points on a crystal at several volumes in VASP, 2 runs (2 atoms): 263 to 384 s each on 16 vCPUs (AMD EPYC, Intel Xeon).", "r²SCAN+rVV10 single points on a crystal at several volumes in VASP, 2 runs (2 atoms): 132 to 166 s each on 16 vCPUs (AMD EPYC).", "a search with the learned potential PET-MAD, 4 runs (54 atoms): 35 to 46 s each on 16 vCPUs (AMD EPYC).", "rev-vdW-DF2 relaxation of a slab in VASP, with the learned potential PET-MAD choosing the steps, 5 runs (54 atoms): 743 to 1,107 s each on 16 vCPUs (AMD EPYC, Intel Xeon).", "rev-vdW-DF2 single point on a slab in VASP, with Bader's charges by critic2, 4 runs (54 atoms): 544 to 697 s each on 16 vCPUs (AMD EPYC, Intel Xeon).", "RPBE, BEEF-vdW and r²SCAN+rVV10 single points on a slab in VASP, 4 runs (54 atoms): 3,209 to 7,637 s each on 16 vCPUs (AMD EPYC, Intel Xeon).", "rev-vdW-DF2 test for spin in VASP, 4 runs (54 atoms): 1,769 to 4,459 s each on 16 vCPUs (AMD EPYC, Intel Xeon)."]}